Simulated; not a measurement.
{"material": "amorphous SiO₂/largely crystalline HfO₂ with an oxide layer of 75% C and 25% La", "family": "dipole layers between amorphous silica and largely crystalline hafnia", "design": {"dopant": "La", "codopant": "C", "share": 75}, "added_cations_1e14_per_cm2": {"C": 5.44, "La": 1.81}, "method": "Learned potentials made this structure. NEP89 quenched the two films, and PET-MAD relaxed them, and then, with every mass set to 25 u, melted the middle of the stack at 5000 K, held it at 3200 K for 4.5 ps, cooled it to 1400 K in 9 ps and then to 100 K, and relaxed it. r²SCAN at 500 eV (PAW, Γ point, dipole correction) then relaxed it for up to 12 steps, towards 0.12 eV/Å. Atoms tagged 0 stayed where the potentials put them, and those tagged 2 moved as one body. The undoped stacks' and crystalline oxides' values were calculated beforehand in the DFT code, with the same PAW files. A threshold shift is the vacuum step of a blank, which is the same stack with a layer of HfO₂, less this stack's. In trials with C alone, no chain of bonds joined the silica to the hafnia in 12 of 16 cells. The shift of such a cell is that of two separate faces with the oxide between them, and not of a bonded gate stack. About half of the carbon was free CO₂.", "check_against_measurements": "This method missed its check: for six elements, differences between mean shifts were 0.32 V off, where 0.25 was allowed and predicting no change gives 0.44. That supports a large change's direction, and not its size. The other quantities are unchecked.", "limits": "There is no silicon channel, gate metal or fixed charge, and the layer was put at the interface by hand. The potentials have no explicit long-range electrostatics. PET-MAD's energies favour large dipoles more than r²SCAN's do, so it probably exaggerates differences between layers. The slab's free faces can set its gap. The melt's height is fixed by an assumed volume for each oxide, which the added thickness mostly repeats.", "note": "This is one small glass. Its step scatters from glass to glass by 0.6 to 1.2 V, depending on the layer, so only the mean of many is a prediction. A state's shares are as the DFT code divides it among the atoms, and another division would give other shares.", "zero_of_the_shifts": "The blank only adds HfO₂ to HfO₂, which should shift nothing, yet its vacuum step lies 0.26 ± 0.05 V from that of the stack with no layer, for an unknown cause. So the zero of these shifts is unsure by about that much, and those from the blank were mostly more negative than the measured ones.", "r2SCAN": {"vacuum_step_hafnia_less_silica_eV": 0.833, "slab_gap_eV": 3.0, "highest_filled_state_shares": {"O": 0.95, "Si": 0.0, "Hf": 0.04, "C": 0.0, "La": 0.01}, "lowest_empty_state_shares": {"O": 0.67, "Si": 0.32, "Hf": 0.0, "C": 0.0, "La": 0.0}, "threshold_shift_V": -2.836, "largest_force_left_eV_per_angstrom": 1.013, "dopants": {"C": {"effective_coordination_number": 2.54, "oxygen_bond_angstrom": 1.234, "share_of_its_oxygens_on_Si": 0.25, "share_of_its_oxygens_on_Hf": 0.25}, "La": {"effective_coordination_number": 6.14, "oxygen_bond_angstrom": 2.47, "share_of_its_oxygens_on_Si": 0.07, "share_of_its_oxygens_on_Hf": 0.57}}, "Si_O_Si_bridges": 46, "oxygens_on_one_Si": 4, "O_O_bonds": 0}, "structure_from_the_learned_potentials": {"cell_angstrom": [10.5, 10.5, 31.0], "elements": "O O Si O Si Si Si O O O O Si O O O O O O O Si O Si O Si O Si Si O O Si O Si O O O O O Si O O Si O Si Si O O Si O O O O Si Si O O O Si O Si O O O O O O O O Si O Si Si O Hf O O Hf O Hf O O Hf O Hf O O O O O Hf Hf O O Hf O O O O Hf O O Hf O O O O O O O Hf Hf O O O O Hf O Hf O Hf Hf O O Hf Hf Hf O O Hf O O Hf O Hf O O O O Hf O Hf O O O O O O C O O O O C C O C O La C O O La O C O O O O", "tags": "01110001101101101001010101101101101111000100010111111011000110001001110122111111122221211221121121211211112212212122222112221121222221112211212111111111111111111111111", "positions_angstrom": [[1.367, 3.552, 9.339], [0.895, 4.702, 11.704], [6.789, 5.004, 9.94], [5.16, 4.936, 12.992], [2.68, 0.043, 7.544], [1.785, 3.06, 7.843], [7.221, 2.867, 6.228], [7.232, 9.752, 14.173], [9.235, 9.908, 11.281], [1.906, 1.447, 7.776], [6.598, 10.135, 11.754], [2.986, 8.428, 12.245], [5.672, 4.278, 8.931], [0.716, 0.657, 13.649], [3.711, 6.976, 12.5], [3.459, 10.0, 8.89], [2.64, 4.68, 13.687], [0.466, 3.497, 6.918], [2.461, 7.602, 8.87], [1.05, 4.725, 13.341], [6.526, 1.433, 5.827], [1.399, 9.802, 14.237], [8.234, 2.994, 7.58], [7.793, 10.406, 10.662], [9.153, 5.465, 6.85], [5.274, 6.426, 12.323], [7.961, 2.528, 11.651], [6.089, 9.77, 7.061], [7.849, 1.493, 10.42], [6.553, 0.37, 13.194], [8.081, 5.749, 9.168], [10.462, 8.821, 11.108], [1.485, 2.17, 11.668], [5.876, 3.805, 6.441], [0.536, 3.298, 13.935], [9.763, 7.528, 11.861], [5.951, 6.12, 10.859], [1.771, 3.585, 10.892], [10.291, 7.312, 8.163], [7.688, 7.738, 7.638], [4.943, 3.433, 7.752], [9.474, 2.354, 12.186], [8.811, 6.591, 7.971], [9.366, 3.856, 6.698], [3.839, 0.305, 6.396], [3.912, 8.833, 10.991], [5.399, 0.698, 6.793], [3.341, 3.946, 11.228], [10.195, 1.362, 19.984], [6.173, 7.456, 13.18], [2.839, 9.386, 13.57], [9.989, 7.375, 13.482], [7.12, 8.123, 14.305], [5.242, 8.067, 8.851], [7.435, 3.938, 11.037], [0.29, 6.026, 13.886], [3.756, 8.474, 9.422], [8.5, 3.417, 5.308], [6.584, 8.789, 8.228], [5.127, 0.676, 13.981], [0.302, 8.629, 14.121], [1.533, 9.385, 7.248], [3.312, 3.668, 7.541], [7.314, 9.8, 9.277], [7.118, 1.881, 12.937], [0.505, 9.265, 9.64], [5.182, 1.82, 7.983], [0.392, 2.062, 12.882], [8.554, 7.403, 14.201], [3.825, 4.063, 12.788], [1.046, 8.33, 8.426], [1.449, 8.551, 11.753], [8.45, 9.682, 24.157], [4.952, 0.617, 25.684], [8.206, 4.403, 13.916], [1.371, 0.173, 20.357], [1.464, 9.417, 22.0], [5.04, 5.389, 20.439], [6.739, 9.387, 20.048], [4.925, 9.383, 21.963], [10.214, 2.758, 21.521], [10.197, 5.55, 23.876], [1.445, 4.43, 24.161], [3.2, 0.294, 23.873], [3.198, 5.541, 23.866], [6.669, 7.734, 15.832], [10.2, 0.299, 23.865], [1.548, 4.184, 21.755], [1.165, 5.469, 20.105], [6.699, 7.017, 25.258], [1.447, 0.616, 25.686], [4.964, 4.165, 22.068], [5.069, 0.162, 20.117], [1.445, 3.058, 25.636], [6.752, 4.133, 20.079], [1.415, 6.901, 21.608], [4.944, 3.059, 25.639], [8.372, 5.447, 20.503], [3.197, 3.015, 23.679], [4.714, 0.451, 18.199], [6.702, 2.725, 21.531], [8.446, 5.869, 25.692], [8.525, 0.18, 17.93], [3.302, 6.492, 19.904], [6.799, 1.372, 19.962], [10.164, 9.383, 20.085], [10.198, 8.272, 23.679], [6.698, 8.271, 23.675], [6.654, 8.047, 21.557], [10.199, 7.02, 25.264], [4.949, 5.868, 25.681], [1.722, 1.435, 16.721], [10.2, 3.023, 23.678], [8.424, 4.164, 22.074], [3.199, 7.014, 25.254], [3.199, 8.267, 23.67], [10.2, 1.766, 25.259], [6.7, 0.298, 23.868], [6.7, 1.764, 25.263], [3.228, 2.751, 21.479], [3.001, 1.373, 19.925], [8.45, 0.616, 25.685], [1.448, 9.681, 24.157], [3.199, 1.764, 25.264], [10.168, 8.024, 21.543], [3.879, 3.806, 19.822], [8.448, 8.311, 25.631], [3.214, 7.958, 21.561], [4.948, 8.309, 25.628], [8.451, 3.058, 25.633], [4.948, 4.426, 24.16], [6.7, 5.546, 23.869], [8.449, 4.433, 24.163], [3.18, 9.234, 19.978], [1.528, 10.126, 18.037], [8.426, 6.908, 21.908], [1.451, 8.31, 25.63], [4.95, 9.68, 24.157], [8.474, 1.638, 21.826], [8.459, 0.175, 20.388], [1.451, 5.868, 25.687], [8.432, 9.436, 22.024], [6.694, 3.019, 23.682], [3.058, 4.972, 16.872], [4.485, 8.275, 15.819], [1.694, 4.103, 18.417], [5.469, 7.788, 16.433], [8.495, 2.036, 16.548], [6.81, 4.561, 15.759], [6.697, 6.602, 20.065], [4.929, 6.858, 21.87], [2.115, 5.082, 17.674], [1.625, 0.219, 16.918], [1.431, 1.63, 21.828], [8.51, 1.119, 17.241], [4.939, 1.618, 21.643], [3.139, 8.065, 17.926], [4.612, 1.874, 14.222], [10.017, 6.64, 19.955], [1.514, 6.23, 17.95], [3.716, 2.448, 17.846], [5.412, 7.346, 17.612], [7.509, 4.478, 14.841], [4.493, 2.331, 15.339], [1.704, 9.85, 15.867], [10.02, 4.17, 20.079], [4.209, 2.482, 13.126]]}, "structure_after_r2SCAN": {"cell_angstrom": [10.5, 10.5, 31.0], "elements": "O O Si O Si Si Si O O O O Si O O O O O O O Si O Si O Si O Si Si O O Si O Si O O O O O Si O O Si O Si Si O O Si O O O O Si Si O O O Si O Si O O O O O O O O Si O Si Si O Hf O O Hf O Hf O O Hf O Hf O O O O O Hf Hf O O Hf O O O O Hf O O Hf O O O O O O O Hf Hf O O O O Hf O Hf O Hf Hf O O Hf Hf Hf O O Hf O O Hf O Hf O O O O Hf O Hf O O O O O O C O O O O C C O C O La C O O La O C O O O O", "tags": "01110001101101101001010101101101101111000100010111111011000110001001110122111111122221211221121121211211112212212122222112221121222221112211212111111111111111111111111", "positions_angstrom": [[1.367, 3.552, 9.339], [0.935, 4.799, 11.673], [6.78, 5.01, 9.947], [5.172, 4.927, 12.961], [2.68, 0.043, 7.544], [1.785, 3.06, 7.843], [7.221, 2.867, 6.228], [7.233, 9.719, 14.191], [9.259, 9.93, 11.25], [1.906, 1.447, 7.776], [6.623, 10.11, 11.759], [2.972, 8.412, 12.229], [5.672, 4.278, 8.931], [0.646, 0.724, 13.543], [3.736, 6.99, 12.52], [3.459, 10.0, 8.89], [2.669, 4.584, 13.62], [0.466, 3.497, 6.918], [2.461, 7.602, 8.87], [1.083, 4.78, 13.32], [6.526, 1.433, 5.827], [1.365, 9.908, 14.163], [8.234, 2.994, 7.58], [7.798, 10.402, 10.666], [9.153, 5.465, 6.85], [5.291, 6.425, 12.324], [7.945, 2.52, 11.625], [6.089, 9.77, 7.061], [7.822, 1.488, 10.396], [6.579, 0.344, 13.205], [8.081, 5.749, 9.168], [10.46, 8.805, 11.111], [1.508, 2.27, 11.677], [5.876, 3.805, 6.441], [0.445, 3.398, 13.889], [9.71, 7.551, 11.868], [5.942, 6.129, 10.837], [1.793, 3.663, 10.878], [10.291, 7.312, 8.163], [7.688, 7.738, 7.638], [4.943, 3.433, 7.752], [9.478, 2.455, 12.087], [8.811, 6.591, 7.971], [9.366, 3.856, 6.698], [3.839, 0.305, 6.396], [3.905, 8.828, 10.981], [5.399, 0.698, 6.793], [3.373, 4.018, 11.128], [9.965, 1.84, 19.703], [6.231, 7.448, 13.125], [2.782, 9.454, 13.467], [10.0, 7.422, 13.492], [7.132, 8.082, 14.311], [5.242, 8.067, 8.851], [7.404, 3.943, 11.046], [0.371, 6.109, 13.86], [3.756, 8.474, 9.422], [8.5, 3.417, 5.308], [6.584, 8.789, 8.228], [5.13, 0.666, 13.913], [0.274, 8.729, 14.059], [1.533, 9.385, 7.248], [3.312, 3.668, 7.541], [7.314, 9.8, 9.277], [7.179, 1.841, 12.926], [0.505, 9.265, 9.64], [5.182, 1.82, 7.983], [0.366, 2.156, 12.843], [8.585, 7.397, 14.233], [3.861, 4.034, 12.695], [1.046, 8.33, 8.426], [1.447, 8.405, 11.696], [8.239, 10.155, 23.872], [4.741, 1.09, 25.399], [7.32, 4.585, 15.092], [1.14, 0.659, 20.107], [1.264, 9.882, 21.711], [4.845, 5.871, 20.134], [6.505, 9.857, 19.773], [4.706, 9.856, 21.678], [9.993, 3.24, 21.242], [9.986, 6.023, 23.59], [1.234, 4.904, 23.876], [2.989, 0.767, 23.587], [2.987, 6.014, 23.581], [6.6, 7.584, 15.772], [9.989, 0.772, 23.579], [1.35, 4.661, 21.449], [0.956, 5.958, 19.818], [6.488, 7.49, 24.972], [1.236, 1.089, 25.4], [4.748, 4.642, 21.761], [4.851, 0.635, 19.873], [1.234, 3.531, 25.35], [6.55, 4.611, 19.792], [1.206, 7.372, 21.32], [4.733, 3.532, 25.354], [8.175, 5.929, 20.233], [2.986, 3.488, 23.394], [4.477, 0.905, 17.934], [6.49, 3.208, 21.25], [8.236, 6.342, 25.406], [8.129, 0.321, 17.65], [3.085, 6.972, 19.607], [6.591, 1.851, 19.677], [9.942, 9.866, 19.825], [9.987, 8.746, 23.393], [6.487, 8.744, 23.389], [6.448, 8.514, 21.289], [9.988, 7.493, 24.978], [4.738, 6.341, 25.395], [1.534, 1.76, 16.368], [9.989, 3.496, 23.392], [8.22, 4.625, 21.778], [2.989, 7.487, 24.969], [2.988, 8.74, 23.385], [9.989, 2.239, 24.974], [6.489, 0.771, 23.582], [6.489, 2.237, 24.977], [3.007, 3.244, 21.202], [2.757, 1.871, 19.633], [8.239, 1.089, 25.4], [1.238, 10.154, 23.871], [2.988, 2.237, 24.978], [9.954, 8.494, 21.272], [3.665, 4.288, 19.513], [8.237, 8.784, 25.345], [3.003, 8.426, 21.292], [4.737, 8.782, 25.343], [8.24, 3.531, 25.348], [4.737, 4.899, 23.875], [6.489, 6.019, 23.584], [8.238, 4.906, 23.877], [3.005, 9.708, 19.696], [1.281, 10.573, 17.844], [8.22, 7.369, 21.644], [1.24, 8.783, 25.344], [4.739, 10.153, 23.871], [8.256, 2.106, 21.558], [8.242, 0.653, 20.142], [1.24, 6.342, 25.401], [8.207, 9.897, 21.737], [6.483, 3.492, 23.396], [2.706, 5.64, 16.416], [4.584, 8.54, 15.686], [1.504, 4.672, 18.046], [5.378, 7.817, 16.309], [7.555, 1.878, 16.013], [5.741, 4.341, 16.753], [6.508, 7.09, 19.793], [4.718, 7.324, 21.572], [1.84, 5.688, 17.31], [1.472, 0.581, 16.711], [1.208, 2.107, 21.559], [7.817, 1.115, 16.849], [4.719, 2.099, 21.352], [2.998, 8.516, 17.7], [4.558, 1.854, 14.055], [9.804, 7.123, 19.682], [1.246, 6.817, 17.672], [3.484, 2.92, 17.608], [5.127, 7.275, 17.406], [6.533, 4.468, 15.92], [4.29, 2.338, 15.123], [1.725, 10.081, 15.752], [9.83, 4.648, 19.788], [4.291, 2.445, 12.903]]}, "run_times": ["melt and quench of 2 cells with the learned potential PET-MAD, 64 runs (167 atoms): 2,798 to 6,594 s each on 4 vCPUs (AMD EPYC, Intel Xeon).", "r²SCAN relaxation, 121 runs (167 atoms): 194 to 1,022 s each on 16 vCPUs (AMD EPYC, Intel Xeon).", "HSE06 single point, 4 runs (167 atoms): 457 to 934 s each on 16 vCPUs (AMD EPYC, Intel Xeon)."]}